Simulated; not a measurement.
{"formula": "Er2O2S", "space_group": "P-3m1", "property": "Seebeck coefficient against doping and temperature", "of": {"carriers": "holes"}, "method": {"name": "Boltzmann equation at a constant relaxation time, on r²SCAN's bands with spin–orbit coupling", "program": "VASP 6.6.1 and BoltzTraP2 26.3.1", "known_error": "In our only tests with gaps over 1 eV in r²SCAN, on three oxides and TiCoSb, whose gaps reach 2.2 eV, it fell short of all 14 measured coefficients, typically by a third."}, "notes": ["The bands are VASP's, with its own PAW files, since our DFT code can't give spin–orbit coupling with the PAW files that we made to hold 4f in the core. So their gap without the coupling can differ from the ground state's.", "BoltzTraP2 interpolated the bands from 129 k-points that symmetry leaves distinct, and misses further points near the edges by about 1 meV.", "Each mass is that of one parabolic band with as many holes and the same conductivity or Seebeck coefficient.", "The values without an axis are for grains of all orientations side by side.", "While one sign of carrier conducts, the coefficient depends on how the relaxation time changes with energy, and not on its length. The second set of values has scattering in proportion to the density of states, which in doped crystals missed measurements by more, nearly always falling short, and sometimes had the wrong sign.", "Doping only moves the Fermi level in the static crystal's bands, which is crude at 10²¹ per cm³. Phonon drag and polarons are left out, and whether the crystal can be so doped or so heated isn't calculated.", "The remaining notes are on the crystal's structure and ground state.", "Er is calculated as trivalent, with its 4f electrons held in the core, so their moment and levels are left out. Its PAW file is pslibrary's, regenerated with an added f projector that was set by agreement with VASP.", "The gap in r²SCAN is usually too narrow, but the 4f levels that are left out, above all Pr's and Tb's, can really lie inside a wide gap, and make the real one narrower still."], "structure": {"cell": {"a": 3.739, "c": 6.522}, "sites": [["Er", "2d", "1/3", "2/3", 0.2836], ["O", "2d", "1/3", "2/3", 0.6289], ["S", "1a", 0, 0, 0]], "relaxed_in": "r²SCAN", "starting_structure": "a calculated one from the Materials Project"}, "values": {"net_doping_per_cm3": [1e+18, 1e+19, 1e+20, 1e+21], "seebeck_coefficient_microvolt_per_K": {"300 K": [563, 367, 190, 66], "600 K": [673, 475, 282, 112], "900 K": [725, 527, 331, 146]}, "seebeck_coefficient_with_scattering_by_density_of_states_microvolt_per_K": {"300 K": [482, 288, 122, 46], "600 K": [600, 403, 216, 81], "900 K": [665, 467, 274, 109]}, "seebeck_coefficient_by_axis_microvolt_per_K": {"a": {"300 K": [565, 369, 191, 66], "600 K": [674, 477, 284, 112], "900 K": [726, 528, 331, 145]}, "c": {"300 K": [540, 344, 166, 51], "600 K": [645, 448, 256, 104], "900 K": [714, 516, 322, 159]}}, "conductivity_over_relaxation_time_1e18_per_ohm_m_s": {"300 K": [0.024, 0.24, 2.4, 22], "600 K": [0.023, 0.23, 2.3, 21], "900 K": [0.022, 0.22, 2.1, 20]}, "conductivity_over_relaxation_time_by_axis_1e18_per_ohm_m_s": {"a": {"300 K": [0.035, 0.34, 3.4, 32], "600 K": [0.033, 0.33, 3.2, 31], "900 K": [0.031, 0.31, 3.1, 29]}, "c": {"300 K": [0.0042, 0.041, 0.37, 2.4], "600 K": [0.0031, 0.031, 0.3, 2.3], "900 K": [0.0027, 0.027, 0.26, 2.3]}}, "fermi_level_below_the_valence_band_top_eV": {"300 K": [-0.1, -0.04, 0.03, 0.18], "600 K": [-0.26, -0.14, -0.02, 0.17], "900 K": [-0.45, -0.27, -0.09, 0.14]}, "conductivity_mass_in_electron_masses": {"300 K": [1.2, 1.2, 1.2, 1.3], "600 K": [1.2, 1.2, 1.2, 1.3], "900 K": [1.3, 1.3, 1.3, 1.4]}, "seebeck_mass_in_electron_masses": {"300 K": [1.7, 1.7, 1.9, 2.2], "600 K": [2.0, 2.0, 2.1, 2.1], "900 K": [2.0, 2.0, 2.0, 2.0]}, "highest_power_factor_over_relaxation_time_1e10_W_per_m_K2_s": {"300 K": 11, "600 K": 28, "900 K": 43}, "doping_at_that_power_factor_per_cm3": {"300 K": 5e+20, "600 K": 6e+20, "900 K": 8e+20}, "seebeck_coefficient_at_that_power_factor_microvolt_per_K": {"300 K": 96, "600 K": 146, "900 K": 160}, "with_a_coefficient_of_at_least_100_microvolt_per_K": {"highest_power_factor_over_relaxation_time_1e10_W_per_m_K2_s": {"300 K": 11}, "doping_at_that_power_factor_per_cm3": {"300 K": 5e+20}, "seebeck_coefficient_at_that_power_factor_microvolt_per_K": {"300 K": 100}}, "gap_of_these_bands_eV": 3.37}, "ground_state": {"method": "r²SCAN", "program": "our DFT code", "energy_above_hull_meV_per_atom": 0, "magnetic_order_without_4f_moments": "none"}, "notes_on_the_results": {"notes": ["The bands have a gap of 3.37 eV, against a gap of 3.45 eV without spin–orbit coupling. The 4f electrons of Er are held in the core. That leaves out their moments, which would scatter the carriers, and their levels, which may lie in the gap and trap them.", "Within 0.3 eV of their top, the valence bands have maxima at A (one valley) and at A (one valley, 0.11 eV lower). Valleys with a barrier of under 15 meV between them count as one.", "The highest power factor is sought among the dopings of 10¹⁷ to 10²¹ per cm³ that give the coefficient the carriers' own sign, and leave the Fermi level within 0.5 eV of the gap. At 300 K its coefficient is under 100 μV/K in size, so the carriers' own conduction of heat would leave a poor thermoelectric."]}, "run_times": {"this_property": ["VASP, r²SCAN single point, 2 runs (5 atoms): 20 s (75 k-points, light settings) and 46 s (288 k-points) on 4 vCPUs (AMD EPYC).", "VASP, r²SCAN single point with band energies (5 atoms, 144 k-points, bands at 164 k-points): 2.5 min on 4 vCPUs (AMD EPYC).", "VASP, r²SCAN+SOC single point with band energies, 2 runs (5 atoms, 144 k-points): 9.9 min (bands at 69 k-points) and 16 min (bands at 96 k-points) on 4 vCPUs (AMD EPYC).", "BoltzTraP2, band interpolation and Boltzmann transport (5 atoms, 4 bands, 129 irreducible k-points): 5 s on 4 vCPUs (AMD EPYC).", "BoltzTraP2, band interpolation and search for valleys (5 atoms, 4 bands, 129 irreducible k-points): 2 s on 4 vCPUs (AMD EPYC).", "Together these used 2.0 vCPU-hours."]}}